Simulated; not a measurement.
{"formula": "Sc2Te3", "space_group": "Fddd", "property": "point defect", "of": {"defect": "Fe on Sc's site", "site": ["Sc", "16g", 0.125, 0.125, 0.0428]}, "method": {"name": "r²SCAN+rVV10 supercell at one k-point, searched from several starting structures in PBEsol, corrected for its size, and set against HSE06's band edges", "program": "VASP 6.6.1, with our DFT code for the band edges and the permittivity, and pydefect 0.10.1 for the correction", "known_error": "Twenty-nine levels of Ti to Cu, nearly all in tetrahedral semiconductors, were 0.2 eV from measured ones on average, but both in gaps of over 3.5 eV were 0.8 too high; formation energies were 0.5 eV off for Schottky and Frenkel pairs, nearly all in halides, and a like calculation of neutral oxygen vacancies was 0.8 eV off."}, "notes": ["Where Fe has a partly filled d or f shell, its levels are less sure, since r²SCAN misplaces such a shell.", "Only the nearest neighbours are listed, so longer bonds may be left out. An element's sites are numbered in the order in which the structure lists them.", "The remaining notes are on the crystal's structure and ground state.", "With spin–orbit coupling a gap in r²SCAN+rVV10 is usually too narrow, so it needn't be nearer the real one than the gap without."], "caution": "Some of these results are doubtful; see the notes after them.", "structure": {"origin_choice": 2, "cell": {"a": 8.255, "b": 11.661, "c": 24.681}, "sites": [["Sc", "16g", 0.125, 0.125, 0.0428], ["Sc", "16g", 0.125, 0.125, 0.3746], ["Te", "16e", 0.378, 0.125, 0.125], ["Te", "32h", 0.1247, 0.3749, 0.5419]], "relaxed_in": "r²SCAN+rVV10", "starting_structure": "a measured one from the Crystallography Open Database"}, "values": {"host_band_gap_eV": 0.6, "stable_charges": [0, -1], "transition_levels": [{"charges": "0/-1", "above_valence_band_eV": 0.17, "below_conduction_band_eV": 0.43}], "formation_energy_with_fermi_level_at_valence_band_top_eV": {"+1": 1.16, "0": 0.87, "-1": 1.04, "-2": 1.82}, "formation_energy_with_fermi_level_in_mid_gap_eV": 0.74, "growth_for_these_energies": {"favours_the_defect": "most", "chemical_potentials_from_elements_at_0_K_eV": {"Fe": -0.1, "Sc": -3.45}, "in_equilibrium_with": ["solid FeTe₂ from the Materials Project", "solid FeTe from the Materials Project"]}, "unpaired_electrons": {"0": 5, "-1": 4}, "capture_of_a_carrier": {"charge_before": 0, "captures": "electron", "zero_phonon_line_eV": 0.43, "relaxation_energy_eV": 0.19, "mean_phonon_energy_meV": 20, "huang_rhys_factor": 9.5, "classical_barrier_to_nonradiative_capture_eV": 0.08, "emission_peak_if_radiative_eV": 0.24, "emission_width_at_300_K_eV": 0.24}}, "ground_state": {"method": "r²SCAN+rVV10", "program": "our DFT code", "energy_above_hull_meV_per_atom": 0, "magnetic_order": "none"}, "notes_on_the_results": {"notes": ["Charges from +1 to −3 were calculated, in a supercell of 60 atoms whose images lie 11.7 Å apart. There, at one mean-value k-point, away from Γ, VASP relaxed 98 defect structures with PBEsol, and then, with r²SCAN+rVV10, the best at each charge that the defect held. A relaxation stops, often at its first step in the second functional, once it is predicted to gain under 4 meV more in the first or 8 meV in the second, and that gain is counted. One that runs out of steps may have up to 50 meV left. The size correction (after Kumagai and Oba) uses a static permittivity of 22 to 23 by axis, from our DFT code's perturbation theory with r²SCAN. That functional gives this crystal a direct gap of only 0.26 eV, so the permittivity is a rough one, from a coarse k-mesh that avoids the points of high symmetry. Each of two sites of Sc had its own search through the charges. The numbers here are for the site Sc1, on which the defect costs least in r²SCAN+rVV10, to within 0.05 eV, at a charge of 0.", "Aligned by the mean electrostatic potential, HSE06's valence-band top lies 0.14 eV below r²SCAN+rVV10's, and its conduction-band bottom 0.22 eV above r²SCAN+rVV10's, whose gap is 0.24 eV with the supercell's settings. Spin–orbit coupling is left out, and may narrow that gap by up to a few tenths of an eV. Unless it is said below, a deep level stays put while those edges move, so its depth changes by that edge's shift.", "With r²SCAN+rVV10, VASP also ran the states that are stable or nearly so in a larger supercell, of 120 atoms whose images lie 16.0 Å apart, but at a charge of +1, a carrier that was held in the first cell didn't stay localised there. So they all keep the first cell's energies, of which that state's is less sure than usual.", "No positive state was found to be stable in the gap (though the crossing (+1/0) lies only 0.29 eV inside the valence band).", "At a charge of −1, with four unpaired electrons and 90% of the atoms' spin on one Fe, it has 6 Te at 2.70 to 3.21 Å, where Sc had 6 Te at 2.92 Å, and lies 0.4 Å off the site. At a charge of 0, with five unpaired electrons and 82% of the atoms' spin on one Fe, it has 4 Te at 2.62 to 2.73 Å, where Sc had 6 Te at 2.92 Å (of which 2 Te are now 3.28 to 3.38 Å away), and lies 0.5 Å off the site.", "At a charge of 0 the defect can capture an electron from the conduction-band bottom, which frees 0.43 eV. The atoms then move, by 2.4 amu^½ Å in mass-weighted distance, and give 0.19 eV to phonons, so the emission peaks at 0.24 eV. Of that relaxation, 0.07 eV is the correction for the cell's size, mostly for the ions' polarisation beyond it. The motion and its forces are only those within the cell. By the forces that set off that motion, the phonons' mean energy is 20 meV, and so the Huang–Rhys factor is 9.5. That makes the band 0.14 eV wide at half its height in the cold, and 0.24 eV at 300 K. The two states' parabolas cross 0.08 eV up, which is the classical barrier to capture without light. Any error in HSE06's gap passes into these energies. Stiff modes rule the phonons' mean energy, so the Huang–Rhys factor is a lower bound. This isn't the light of a transition within Fe's own d or f shells, which wasn't calculated. In our tests in GaN, this method's emission peaks were 0.15 to 0.9 eV too low.", "The levels on the other site are only for information, and are from r²SCAN+rVV10's energies, counted from HSE06's valence-band top. On Sc2 it costs 0.04 eV less in mid-gap, and has (0/−1) at 0.10 eV.", "Another form of this crystal is 1 meV per atom lower, so this one may be unstable to a distortion that this supercell can't hold.", "The remaining notes are on the crystal's structure and ground state.", "In r²SCAN+rVV10, a gap as narrow as this crystal's is often half the real one, or less."]}, "run_times": {"this_property": ["Our DFT code, r²SCAN single point (20 atoms, 25 k-points): 12 s on 4 vCPUs (AMD EPYC).", "Our DFT code, r²SCAN single point (20 atoms, 96 k-points): 12 s on 16 vCPUs (AMD EPYC).", "Our DFT code, r²SCAN single point with band energies, 2 runs (20 atoms, 48 k-points): 14 s (bands at 18 k-points) and 26 s (bands at 63 k-points) on 16 vCPUs (AMD EPYC).", "Our DFT code, HSE06 single point with band energies, 2 runs (20 atoms, 32 k-points): 2.6 min (bands at 4 k-points) and 3.7 min (bands at 1 k-point) on 32 vCPUs (AMD EPYC).", "Our DFT code, r²SCAN single point with band energies (20 atoms, 32 k-points, bands at 4 k-points): 3 s on one H100 GPU.", "Our DFT code, r²SCAN DFPT permittivity and Born charges with their ground state (20 atoms, 15 k-points): 76 s on one H100 GPU.", "Our DFT code, r²SCAN DFPT Γ-point phonons with their ground state (20 atoms, 15 k-points): 39 min on 16 vCPUs (AMD EPYC).", "pydefect, finite-size charge corrections, 102 runs: 2 to 3 s each on 4 vCPUs, summing to 3.8 min.", "Its runs, timed or not, include those on the perfect crystal, and any on an element, but not those behind its hull of competing phases."]}}